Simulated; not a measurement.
{"material": "amorphous Al₄₂Si₃₂Ba₂₆ oxide", "family": "silicate glasses and oxynitrides", "design": {"base": "Al", "second": "Si", "second_percent": 32, "third": "Ba", "third_percent": 26, "fourth": null, "fourth_percent": 0, "nitrogen": 0}, "nominal_atomic_percent": {"Al": 16.6, "Ba": 10.28, "O": 60.47, "Si": 12.65}, "method": "The learned potential PET-MAD-S 1.6 cooled 6 melts of about 97 atoms (starting temperature 4100 to 4400 K) at 90 to 96 K/ps, with its pressure corrected to DFT's, to 45% of their starting temperature, and then to 300 K in a few ps. r²SCAN+rVV10 then relaxed each glass's atoms and volume at 0 K. Springs kept the hot anions from pairing. So fast a quench leaves more disorder than a real glass has, and the composition may really crystallise or unmix. VASP then calculated the cells in r²SCAN+rVV10 at one k-point, without spin. A cell counts as relaxed if no force is over 0.15 eV/Å. A learned potential proposes how the ions follow a strain or a field, and directions in which it slides are pinned. That can leave one cell's modulus a fifth too high. The moduli are Voigt's averages, an upper bound. Neighbours are counted within 1.32 times the cation's usual distance to its three nearest anions, and their means are over the cations. The mean bond length averages each kind of bond's median. The formation energy is from the elements' crystals and molecules, whose runs had their own cutoff and k-meshes, with no correction. The electrons' responses are plain r²SCAN's. The spectrum is of independent electrons on a finer mesh, with the empty bands raised by HSE06's shift. Tauc's line is fitted where α is 30,000 to 200,000 per cm, and no gap is given where it ends well below the cells' lowest transitions. The index is at 633 nm, from ε∞ in a finite field, with that spectrum's dispersion.", "check_against_measurements": {"summary": "Against measurements on dense films and bulk glasses of oxides and oxynitrides, this method's mean error, and its root-mean-square error in a change, were: density 1% low and 5% (45 cases); Young's modulus 18% low and 21% (29 cases); index 1% high and 3% (34 cases); dielectric constant κ 3% low and 37% (76 cases); Tauc gap 13% low and 23% (31 cases, and 1 with no value). Over amorphous materials of all sorts, they were 1% high and 2% for 50 bond lengths, and 1% high and 13% for 53 coordination numbers. No formation energy or thermal conductivity was compared.", "properties": {"density": {"bar": "met", "least_change_taken_as_resolved": "12%"}, "Young's modulus": {"bar": "missed, with an error in a change of 21% (23% among films), against a bar of 11% and 64% for predicting no change", "least_change_taken_as_resolved": "26%"}, "refractive index": {"bar": "missed, with an error in a change of 4.1% among films, against a bar of 3.5% and 19% for predicting no change", "least_change_taken_as_resolved": "7%"}, "dielectric constant κ": {"bar": "missed, with an error in a change of 37% (45% among films), against a bar of 15% and 90% for predicting no change", "least_change_taken_as_resolved": "57%"}, "Tauc gap": {"bar": "missed, with an error in a change of 23%, against a bar of 9% and 39% for predicting no change", "least_change_taken_as_resolved": "26%"}, "mean bond length": {"bar": "missed, with an error in a change of 2.7% among films, against a bar of 2% and 22% for predicting no change", "least_change_taken_as_resolved": "4%"}, "mean coordination number": {"bar": "missed, with an error in a change of 13% (15% among films), against a bar of 10% and 69% for predicting no change", "least_change_taken_as_resolved": "17%"}}}, "density_g_per_cm3": {"mean": 3.509, "standard_error": 0.045, "cells": 6}, "youngs_modulus_gpa": {"mean": 66.459, "standard_error": 2.356, "cells": 6}, "refractive_index": {"mean": 1.614, "standard_error": 0.009, "cells": 4}, "static_dielectric_constant": {"mean": 8.183, "standard_error": 0.333, "cells": 4}, "tauc_gap_ev": {"mean": 5.902, "standard_error": 0.034, "cells": 4}, "mean_coordination": {"mean": 5.048, "standard_error": 0.048, "cells": 6}, "mean_bond_length_angstrom": {"mean": 2.171, "standard_error": 0.011, "cells": 6}, "formation_energy_ev_per_atom": {"mean": -3.198, "standard_error": 0.004, "cells": 6}, "reuss_lower_bound_on_youngs_modulus_gpa": 58.636, "neighbours": {"Al": {"O": {"number": 4.125, "median_distance_angstrom": 1.762}}, "Ba": {"O": {"number": 7.817, "median_distance_angstrom": 2.86}}, "O": {"Al": {"number": 1.125, "median_distance_angstrom": 1.762}, "Ba": {"number": 1.332, "median_distance_angstrom": 2.86}, "Si": {"number": 0.841, "median_distance_angstrom": 1.628}}, "Si": {"O": {"number": 4.0, "median_distance_angstrom": 1.628}}}, "spectrum": {"note": "Near and below the gap it includes the defect states that so fast a quench leaves.", "photon_energy_ev": [4.9, 5.4, 5.9, 6.4, 6.9, 7.4, 7.9, 8.4, 8.9], "epsilon_2": [0.001, 0.006, 0.037, 0.109, 0.257, 0.52, 0.862, 1.281, 1.708]}, "notes_on_the_results": {"remarks": ["HSE06's highest filled and lowest empty levels at Γ, which may be a defect's, lie 4.83, 5.25, 4.99, 4.96 eV apart in the cells. It puts the six levels on each side of the gap 1.06 eV further apart, on average, than r²SCAN does.", "Tauc's line is fitted to the cells' mean r²SCAN spectrum of independent electrons, raised by that much, where α is 30,000 to 200,000 cm⁻¹. α first reaches 10,000 cm⁻¹ at 6.10 eV and 100,000 cm⁻¹ at 7.40 eV.", "The cells' own indices are 1.595, 1.611, 1.613, 1.638, and those cells' mean density is 3.464 g/cm³."]}, "run_times": ["melt and quench on the learned potential PET-MAD-S 1.6 (with VASP's single points, to correct its pressure), 6 runs (96 to 99 atoms): 7,334 to 8,223 s each on 4 vCPUs (AMD EPYC).", "r²SCAN+rVV10 relaxation in VASP, 6 runs (96 to 99 atoms): 378 to 1,042 s each on 16 vCPUs (AMD EPYC).", "r²SCAN response to a field in VASP, 4 runs (96 to 99 atoms): 1,078 to 1,795 s each on 16 vCPUs (AMD EPYC, Intel Xeon).", "r²SCAN+rVV10 force constants in VASP, 4 runs (96 to 99 atoms): 557 to 818 s each on 16 vCPUs (AMD EPYC).", "r²SCAN+rVV10 elastic constants in VASP, 6 runs (96 to 99 atoms): 843 to 1,410 s each on 16 vCPUs (AMD EPYC, Intel Xeon).", "HSE06 levels in VASP, 4 runs (96 to 99 atoms): 172 to 300 s each on 16 vCPUs (AMD EPYC).", "r²SCAN optical spectrum in VASP, 4 runs (96 to 99 atoms): 605 to 1,275 s each on 16 vCPUs (AMD EPYC).", "r²SCAN response to a field in VASP (again, by damped steps, as the Born charges had missed their sum rule) (96 atoms): 2,307 s on 16 vCPUs (AMD EPYC)."]}